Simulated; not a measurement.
{"material": "amorphous Hf₄₂Y₂₆Zr₁₉Sc₁₃ oxide", "family": "amorphous high-κ oxides", "design": {"base": "Hf", "second": "Y", "second_percent": 26, "third": "Sc", "third_percent": 13, "fourth": "Zr", "fourth_percent": 19, "nitrogen": 0}, "nominal_atomic_percent": {"Hf": 14.97, "O": 64.35, "Sc": 4.63, "Y": 9.27, "Zr": 6.77}, "method": "One cell of this glass, which learned potentials quenched from the melt and DFT then relaxed. One cell's values scatter about the glass's. Springs kept the hot anions from pairing. So fast a quench leaves more disorder than a real glass has, and the composition may really crystallise or unmix. VASP then calculated the cells in r²SCAN+rVV10 at one k-point, without spin. A cell counts as relaxed if no force is over 0.15 eV/Å. A learned potential proposes how the ions follow a strain or a field, and directions in which it slides are pinned. That can leave one cell's modulus a fifth too high. The moduli are Voigt's averages, an upper bound. Neighbours are counted within 1.32 times the cation's usual distance to its three nearest anions, and their means are over the cations. The mean bond length averages each kind of bond's median. The formation energy is from the elements' crystals and molecules, whose runs had their own cutoff and k-meshes, with no correction. The electrons' responses are plain r²SCAN's. The spectrum is of independent electrons on a finer mesh, with the empty bands raised by HSE06's shift. Tauc's line is fitted where α is 30,000 to 200,000 per cm, and no gap is given where it ends well below the cells' lowest transitions. The index is at 633 nm, from ε∞ in a finite field, with that spectrum's dispersion.", "check_against_measurements": {"summary": "Against measurements on dense films and bulk glasses of oxides and oxynitrides, this method's mean error, and its root-mean-square error in a change, were: density 1% low and 5% (45 cases); Young's modulus 18% low and 21% (29 cases); index 1% high and 3% (34 cases); dielectric constant κ 3% low and 37% (76 cases); Tauc gap 13% low and 23% (31 cases, and 1 with no value). Over amorphous materials of all sorts, they were 1% high and 2% for 50 bond lengths, and 1% high and 13% for 53 coordination numbers. No formation energy or thermal conductivity was compared.", "properties": {"density": {"bar": "met", "least_change_taken_as_resolved": "12%"}, "Young's modulus": {"bar": "missed, with an error in a change of 21% (23% among films), against a bar of 11% and 64% for predicting no change", "least_change_taken_as_resolved": "26%"}, "refractive index": {"bar": "missed, with an error in a change of 4.1% among films, against a bar of 3.5% and 19% for predicting no change", "least_change_taken_as_resolved": "7%"}, "dielectric constant κ": {"bar": "missed, with an error in a change of 37% (45% among films), against a bar of 15% and 90% for predicting no change", "least_change_taken_as_resolved": "57%"}, "Tauc gap": {"bar": "missed, with an error in a change of 23%, against a bar of 9% and 39% for predicting no change", "least_change_taken_as_resolved": "26%"}, "mean bond length": {"bar": "missed, with an error in a change of 2.7% among films, against a bar of 2% and 22% for predicting no change", "least_change_taken_as_resolved": "4%"}, "mean coordination number": {"bar": "missed, with an error in a change of 13% (15% among films), against a bar of 10% and 69% for predicting no change", "least_change_taken_as_resolved": "17%"}}}, "atoms_in_the_cell": {"Hf": 15, "O": 65, "Sc": 4, "Y": 10, "Zr": 7}, "density_g_per_cm3": 7.114, "youngs_modulus_gpa": 152.133, "mean_coordination": 6.417, "mean_bond_length_angstrom": 2.166, "formation_energy_ev_per_atom": -3.79, "bulk_modulus_gpa": 145.686, "shear_modulus_gpa": 57.367, "failures": [], "structure_from_the_learned_potential": {"cubic_cell_side_angstrom": 10.84, "positions_angstrom": {"Hf": [[7.15, 2.861, 10.6], [10.318, 2.567, 10.143], [3.246, 9.98, 0.707], [8.953, 10.809, 4.467], [5.461, 8.5, 3.166], [7.008, 5.216, 2.702], [3.109, 10.474, 6.034], [5.078, 8.65, 9.363], [6.688, 6.227, 5.846], [10.472, 10.267, 0.843], [3.639, 7.337, 6.243], [9.553, 5.241, 4.858], [10.044, 3.06, 2.473], [6.962, 10.579, 1.116], [1.805, 4.444, 9.893]], "O": [[3.464, 4.67, 2.572], [10.765, 4.212, 8.774], [1.192, 3.023, 3.165], [8.888, 2.955, 0.753], [3.585, 8.541, 2.243], [10.319, 3.682, 5.79], [7.512, 1.431, 4.955], [8.663, 2.386, 8.86], [2.836, 4.473, 8.198], [5.314, 9.638, 0.257], [2.752, 8.699, 5.048], [7.051, 8.837, 9.052], [5.123, 2.697, 10.012], [5.002, 10.673, 5.301], [9.958, 6.161, 6.954], [10.417, 8.821, 8.514], [8.425, 6.375, 1.654], [5.43, 7.804, 5.092], [7.257, 9.528, 4.31], [1.382, 9.81, 10.487], [0.502, 6.33, 4.835], [3.092, 5.84, 5.079], [2.121, 7.022, 7.544], [7.06, 8.557, 1.819], [0.247, 4.172, 0.623], [1.54, 2.449, 9.93], [2.074, 9.627, 7.583], [8.669, 9.556, 0.058], [1.087, 6.435, 10.224], [5.527, 6.635, 2.412], [5.519, 3.035, 7.272], [5.634, 6.846, 10.113], [1.371, 10.072, 2.122], [10.396, 8.182, 1.712], [3.226, 1.075, 1.398], [7.204, 4.447, 9.311], [3.788, 10.83, 9.585], [3.263, 8.14, 10.266], [10.503, 5.047, 2.924], [10.177, 1.514, 4.024], [7.055, 0.824, 10.241], [3.571, 4.693, 10.79], [5.06, 5.938, 7.031], [9.19, 6.46, 10.069], [4.703, 8.929, 7.34], [2.031, 0.613, 4.652], [0.027, 1.407, 1.376], [2.099, 3.615, 5.51], [4.523, 2.476, 3.849], [8.642, 10.256, 6.503], [10.128, 9.071, 4.413], [10.325, 0.555, 9.885], [0.322, 1.192, 7.104], [6.291, 4.166, 1.193], [7.928, 4.77, 6.525], [8.829, 10.508, 2.405], [6.51, 1.648, 1.844], [5.992, 4.885, 4.485], [8.442, 3.909, 3.525], [8.111, 6.627, 4.255], [3.319, 1.27, 7.271], [6.519, 0.442, 7.622], [1.625, 6.521, 2.136], [7.623, 7.814, 6.677], [5.383, 10.426, 2.59]], "Sc": [[1.701, 1.124, 2.646], [8.707, 8.208, 2.892], [7.649, 7.593, 10.701], [9.004, 5.205, 8.494]], "Y": [[9.813, 8.274, 6.526], [1.144, 5.139, 6.857], [4.284, 3.9, 5.574], [3.723, 6.527, 1.16], [4.369, 3.022, 1.474], [7.632, 2.6, 6.861], [8.524, 10.566, 8.872], [1.607, 0.572, 8.777], [5.038, 4.837, 9.016], [1.303, 8.31, 3.401]], "Zr": [[10.491, 6.18, 0.965], [4.923, 1.317, 8.516], [1.799, 4.971, 3.558], [1.393, 8.188, 9.071], [6.553, 9.549, 6.32], [0.75, 2.094, 5.479], [5.86, 1.098, 3.814]]}}, "structure_relaxed_by_dft": {"cubic_cell_side_angstrom": 10.818, "positions_angstrom": {"Hf": [[7.125, 2.856, 10.596], [10.298, 2.561, 10.112], [3.234, 9.956, 0.714], [8.936, 10.773, 4.444], [5.459, 8.51, 3.188], [6.989, 5.203, 2.716], [3.128, 10.444, 6.019], [5.047, 8.656, 9.342], [6.667, 6.207, 5.839], [10.44, 10.253, 0.837], [3.628, 7.309, 6.236], [9.534, 5.232, 4.858], [10.027, 3.061, 2.457], [6.941, 10.565, 1.093], [1.795, 4.446, 9.878]], "O": [[3.479, 4.683, 2.568], [10.733, 4.208, 8.754], [1.199, 3.021, 3.148], [8.867, 2.929, 0.752], [3.588, 8.539, 2.25], [10.268, 3.654, 5.786], [7.502, 1.412, 4.927], [8.633, 2.37, 8.844], [2.83, 4.468, 8.179], [5.302, 9.596, 0.272], [2.763, 8.671, 5.031], [7.007, 8.84, 8.988], [5.096, 2.707, 10.009], [5.011, 10.613, 5.232], [9.943, 6.151, 6.927], [10.382, 8.815, 8.526], [8.401, 6.355, 1.651], [5.432, 7.782, 5.106], [7.265, 9.467, 4.293], [1.385, 9.807, 10.462], [0.516, 6.313, 4.83], [3.094, 5.806, 5.086], [2.099, 7.013, 7.524], [7.046, 8.545, 1.811], [0.233, 4.158, 0.625], [1.542, 2.447, 9.916], [2.045, 9.611, 7.545], [8.621, 9.557, 0.045], [1.067, 6.417, 10.191], [5.534, 6.639, 2.465], [5.542, 3.029, 7.288], [5.622, 6.845, 10.119], [1.367, 10.049, 2.107], [10.361, 8.175, 1.695], [3.221, 1.066, 1.392], [7.203, 4.454, 9.319], [3.811, 10.768, 9.552], [3.246, 8.114, 10.246], [10.477, 5.052, 2.92], [10.164, 1.499, 4.008], [6.97, 0.825, 10.175], [3.554, 4.696, 10.773], [5.049, 5.933, 7.041], [9.165, 6.467, 10.051], [4.662, 8.935, 7.309], [2.015, 0.596, 4.657], [0.03, 1.399, 1.376], [2.076, 3.6, 5.493], [4.474, 2.462, 3.853], [8.65, 10.233, 6.475], [10.119, 9.045, 4.387], [10.301, 0.553, 9.872], [0.313, 1.216, 7.122], [6.26, 4.175, 1.191], [7.917, 4.766, 6.525], [8.799, 10.5, 2.388], [6.499, 1.67, 1.813], [5.979, 4.84, 4.496], [8.43, 3.894, 3.513], [8.08, 6.59, 4.24], [3.353, 1.258, 7.253], [6.523, 0.444, 7.56], [1.629, 6.511, 2.115], [7.642, 7.78, 6.654], [5.396, 10.425, 2.57]], "Sc": [[1.696, 1.116, 2.65], [8.678, 8.176, 2.896], [7.614, 7.58, 10.681], [8.978, 5.215, 8.477]], "Y": [[9.835, 8.27, 6.518], [1.139, 5.123, 6.846], [4.264, 3.867, 5.611], [3.755, 6.523, 1.169], [4.333, 3.028, 1.457], [7.656, 2.588, 6.827], [8.509, 10.558, 8.827], [1.623, 0.572, 8.764], [5.035, 4.833, 9.019], [1.309, 8.294, 3.394]], "Zr": [[10.464, 6.175, 0.968], [4.959, 1.314, 8.519], [1.806, 4.962, 3.55], [1.387, 8.171, 9.063], [6.55, 9.505, 6.315], [0.735, 2.083, 5.471], [5.851, 1.124, 3.785]]}}, "run_times": ["melt and quench on the learned potential PET-MAD-S 1.6 (with VASP's single points, to correct its pressure), 6 runs (98 to 101 atoms): 6,652 to 18,225 s each on 4 vCPUs (AMD EPYC, Intel Xeon).", "r²SCAN+rVV10 relaxation in VASP, 6 runs (98 to 101 atoms): 299 to 1,102 s each on 16 vCPUs (AMD EPYC, Intel Xeon).", "r²SCAN response to a field in VASP, 4 runs (98 to 101 atoms): 926 to 2,684 s each on 16 vCPUs (AMD EPYC).", "r²SCAN+rVV10 force constants in VASP, 4 runs (98 to 101 atoms): 387 to 1,314 s each on 16 vCPUs (AMD EPYC).", "r²SCAN+rVV10 elastic constants in VASP, with no result: 1,843 s on 16 vCPUs (AMD EPYC).", "HSE06 levels in VASP, 4 runs (98 to 101 atoms): 183 to 433 s each on 16 vCPUs (AMD EPYC, Intel Xeon).", "r²SCAN optical spectrum in VASP, 4 runs (98 to 101 atoms): 534 to 1,201 s each on 16 vCPUs (AMD EPYC, Intel Xeon).", "r²SCAN+rVV10 elastic constants in VASP, 5 runs (98 to 101 atoms): 869 to 1,705 s each on 16 vCPUs (AMD EPYC, Intel Xeon)."]}